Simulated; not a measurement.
{"formula": "Ti6Pd7Al16", "space_group": "Fm-3m", "property": "electron–phonon coupling and superconductivity", "method": {"name": "Harmonic phonons and their coupling to the electrons by linear response in r²SCAN, without spin–orbit coupling, and then the isotropic Eliashberg equations, with an assumed μ* of 0.13, the conventional value (arXiv:cond-mat/9604124), which we take at the phonons' root mean square energy", "program": "dft", "known_error": "In our tests on 39 superconductors it gave 0.3 to 5.5 times the measured transition temperature, and typically 1.3 times, on 20 its λ was typically 1.5 times the value inferred from experiment, and a few metals that hardly superconduct, or don't, got transitions of up to 12 K."}, "notes": ["The mesh of phonons stands for a supercell 12 Å wide. The electrons' smearing of 0.4 eV, with which the phonons were calculated, can hide a weak charge-density wave. For the sums over the Fermi surface, the phonons and their coupling were interpolated onto a much denser mesh.", "Our own script gets the gap at 0 K, which is Δ and not 2Δ, from the isotropic transition by Mitrović's fit, the coherence length from that gap, and the penetration depth from λ and the plasma energy, as means over directions for a crystal without defects."], "values": {"electron_phonon_coupling_lambda": 0.66, "lambda_by_the_element_that_moves": {"Ti": 0.34, "Pd": 0.18, "Al": 0.14}, "three_lowest_branches_share_of_lambda_percent": 41, "most_strongly_coupled_share_of_the_zone_that_gives_half_of_lambda_percent": 42, "superconducting_temperature_K": 2.7, "superconducting_temperature_at_other_mu_star_K": {"0.10": 3.8, "0.16": 1.8}, "superconducting_temperature_anisotropic_K": 3.2, "superconducting_temperature_by_mcmillans_formula_K": 3.1, "superconducting_temperature_by_allen_and_dynes_formula_K": 3.2, "superconducting_gap_meV": 0.42, "gap_spread_percent": 67, "london_penetration_depth_nm": 95, "coherence_length_nm": 120, "sommerfeld_coefficient_with_phonon_enhancement_mJ_per_K2_per_mol_of_formula_units": 33, "states_of_both_spins_at_fermi_level_per_eV_per_atom": 0.29, "plasma_energy_eV": 2.7, "root_mean_square_fermi_speed_1e6_m_per_s": 0.38, "coupling_weighted_logarithmic_mean_phonon_energy_meV": 12, "coupling_weighted_root_mean_square_phonon_energy_meV": 18, "lambda_times_mean_square_phonon_energy_meV2": 210, "phonon_energy_below_which_half_of_lambda_lies_meV": 12, "highest_phonon_energy_meV": 51}, "structure": {"cell": {"a": 12.151}, "sites": [["Ti", "24e", 0.3252, 0, 0], ["Pd", "4a", 0, 0, 0], ["Pd", "24d", 0, 0.25, 0.25], ["Al", "32f", 0.1203, 0.1203, 0.1203], ["Al", "32f", 0.338, 0.338, 0.338]], "relaxed_in": "r²SCAN", "starting_structure": "a calculated one from the Materials Project"}, "ground_state": {"method": "r²SCAN", "program": "dft", "energy_above_hull_meV_per_atom": 16, "magnetic_order": "none"}, "notes_on_the_results": {"notes": ["The anisotropic transition temperature is from equations that let the gap vary over the Fermi surface, and follow the density of states away from the Fermi level. At a quarter of that temperature, the middle 90% of the states at the Fermi level have gaps of 0.28 to 0.59 meV, a spread of 67% of their mean.", "With an eighth of the points on the mesh for the Fermi surface, λ comes out 5% higher, and the transition 0.6 K higher. That is usually mostly the coarser mesh's own error, and no error bar. The density of states on the mesh for the Fermi surface is 6% above the converged one, so λ is probably about as much too high. The figure that is given for the states at the Fermi level is the converged one, and not the mesh's. There were 2 runs, in which the phonons' mesh, the k-points and the Fermi surface's mesh stood for supercells of the following widths. At 12, 36 and 97 Å, the Fermi surface wasn't well resolved, and λ was 0.66. The run at 12, 36 and 146 Å gave this result. The phonons' own mesh wasn't refined. At q = (0.5, 0.5, 0.5) in the reciprocal axes of the cell that is given, where a distortion would double the primitive cell, the phonons are merely interpolated, so an instability there could be missed."]}, "run_times": {"this_property": ["r²SCAN single point (29 atoms, 3×3×3 k-mesh): 11 s on 4 vCPUs (AMD EPYC).", "r²SCAN single point (29 atoms, 6×6×6 k-mesh): 7 s on 16 vCPUs (AMD EPYC).", "r²SCAN relaxation (29 atoms, 5×5×5 k-mesh, 2 steps): 7 s on 16 vCPUs (AMD EPYC).", "r²SCAN DFPT electron–phonon coupling with its ground state, Boltzmann resistivity and Eliashberg equations, 2 runs (29 atoms, 108 k-points, 4-point q-mesh): 5.0 h (2,048-point fine k- and q-mesh) and 6.5 h (6,912-point fine k- and q-mesh) on 60 vCPUs (Intel Xeon).", "Together these used 686 vCPU-hours.", "Of these, the runs added for the Boltzmann equation for a metal (methods run: r²SCAN, r²SCAN DFPT) used 298 vCPU-hours.", "Of these, the runs added for Eliashberg theory (methods run: r²SCAN DFPT) used 388 vCPU-hours.", "A calculation may also rest on runs that weren't added for it."]}}